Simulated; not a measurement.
{"formula": "NiPd2Pt", "space_group": "C2/m", "property": "relaxed structure and formation energy", "method": {"name": "r²SCAN", "program": "dft", "known_error": "On magnetic metals in our tests, it missed measured formation enthalpies by 0.08 eV per atom and volumes by 2% on average. Its competing phases and elements may have used any of our builds. Put on one zero, their energies agreed within 0.13 meV per atom in nine of ten, but about one magnetic run in fifty ended in another state."}, "notes": ["A learned potential took the relaxation's first steps, and DFT finished it. No distortion of lower symmetry was looked for, except any that an order of spins or orbitals brings, so the crystal may be unstable against one.", "The values with spin–orbit coupling rest on a further run, with no atom moved and the spins started along c. All the others leave it out.", "The hull is built from a list of measured and predicted phases of these elements, in the same method. Most of those were relaxed by a learned potential and then loosely by DFT, which in a few left the potential's cell as it was.", "In our tests the cohesive energies of 22 transition metals missed by 0.4 eV per atom on average, and a compound carries its elements' errors in proportion.", "The states at the Fermi level are averaged over about 0.1 eV.", "The formation energy is relative to ferromagnetic fcc Ni, fcc Pd (ferromagnetic in r²SCAN, unlike the real metal; the moments lower that metal by about 10 meV per Pd atom) and fcc Pt.", "r²SCAN can give a metal moments that are too large, or that the real one lacks, and can choose the wrong order."], "structure": {"cell": {"a": 9.044, "b": 2.743, "c": 4.664, "beta": 101.78}, "sites": [["Ni", "2a", 0, 0, 0], ["Pd", "4i", 0.2583, 0, 0.7576], ["Pt", "2d", 0, 0.5, 0.5]], "relaxed_in": "r²SCAN", "before_relaxation": {"source": "a calculated one from the Alexandria database", "space_group": "C2/m", "cell": {"a": 9.1, "b": 2.759, "c": 4.713, "beta": 101.03}, "sites": [["Ni", "2a", 0, 0, 0], ["Pd", "4i", 0.2555, 0, 0.7563], ["Pt", "2d", 0, 0.5, 0.5]]}}, "values": {"formation_energy_eV_per_atom": -0.026, "energy_above_hull_meV_per_atom": 47, "cohesive_energy_eV_per_atom": 4.66, "band_gap_eV": 0.0, "states_at_fermi_level_per_eV_per_atom": 0.87, "unenhanced_sommerfeld_coefficient_mJ_per_K2_per_mol_of_atoms": 2.06, "density_g_per_cm3": 13.68, "volume_Å3_per_atom": 14.16, "magnetic_order": "ferromagnetic", "kind_of_order_is_decided_in_this_method": true, "net_moment_μB_per_formula_unit": 2.02, "formation_energy_with_spin_orbit_eV_per_atom": -0.022, "band_gap_with_spin_orbit_eV": 0.0, "states_at_fermi_level_with_spin_orbit_per_eV_per_atom": 0.95, "dimensions_of_bonding": 3, "is_polar": false, "nearest_neighbours_Å": {"Ni–Pd": 2.63, "Pd–Pt": 2.7}, "neighbours": {"Ni": "6 Pd (4 at 2.63 and 2 at 2.80 Å), 4 Pt at 2.71 Å and 2 Ni at 2.74 Å [cuboctahedron]", "Pd": "3 Ni (2 at 2.63 and 1 at 2.80 Å), 6 Pd (2 at 2.67 and 4 at 2.74 Å) and 3 Pt (1 at 2.70 and 2 at 2.76 Å) [cuboctahedron]", "Pt": "6 Pd (2 at 2.70 and 4 at 2.76 Å), 4 Ni at 2.71 Å and 2 Pt at 2.74 Å [cuboctahedron]"}, "lowest_mixture_of_other_formulas": [{"formula": "NiPd3", "space_group": "P4/mmm", "share_of_atoms": 0.5, "formation_energy_eV_per_atom": -0.023, "structure_is_by_analogy": true}, {"formula": "NiPdPt2", "space_group": "P4/mmm", "share_of_atoms": 0.5, "formation_energy_eV_per_atom": -0.12, "structure_is_from": "Alexandria"}], "energy_above_that_mixture_meV_per_atom": 45}, "notes_on_the_results": {"notes": ["The crystal lies 47 meV per atom above another structure of this formula, one built by analogy with a form of CoPd₂Pt, in space group P4mm. That structure has a formation energy of −0.073 eV per atom and 14.0 Å³ per atom, and is listed with 4 atoms in its primitive cell. On its own mesh of k-points, that structure's gap is zero in r²SCAN."]}, "run_times": {"relaxation_and_ground_state": ["The learned potential PET-OMat, first guess at the structure, which DFT may not use (4 atoms): 9 s on 4 vCPUs (AMD EPYC).", "r²SCAN single point, 9 runs: from 6 s (4 atoms, 648 k-points, light settings) to 23 s (8 atoms, 320 k-points, spin-polarised, light settings) on 4 vCPUs (AMD EPYC), summing to 2.2 min.", "r²SCAN single point, 8 runs (spin-polarised): from 16 s to 81 s (both of those: 16 atoms, 160 k-points, light settings) on 16 vCPUs (Intel Xeon), summing to 5.7 min.", "r²SCAN relaxation, 4 runs (spin-polarised): from 15 s (8 atoms, 336 k-points, 5 steps) to 93 s (4 atoms, 3,888 k-points, 6 steps) on 16 vCPUs (Intel Xeon), summing to 2.7 min.", "r²SCAN single point with band energies (4 atoms, 3,888 k-points, bands at 914 k-points, spin-polarised): 23 s on 16 vCPUs (AMD EPYC).", "r²SCAN single point with density of states (4 atoms, 3,072 k-points, spin-polarised): 36 s on 16 vCPUs (Intel Xeon).", "r²SCAN+SOC single point with density of states (4 atoms, 3,072 k-points): 68 s on 16 vCPUs (AMD EPYC).", "Together these used 3.0 vCPU-hours."]}}